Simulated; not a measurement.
{"formula": "PuRuB4", "space_group": "Cmmm", "property": "plasma frequency and Fermi velocity", "method": {"name": "r²SCAN", "program": "The DFT code and BoltzTraP2 26.3.1", "known_error": "In our tests on 28 metals, its plasma frequencies missed the measured ones by 13% in the median and were mostly too high, most of all in the magnets Fe and FeSn, at 1.7 and 2.6 times the measured."}, "notes": ["BoltzTraP2 interpolated the bands from 7128 irreducible k-points. The sums over the Fermi surface are at 300 K, without spin–orbit coupling. The plasma frequency is Drude's, unscreened. All electrons are taken to have one mean free path λ, which isn't calculated. Correlations that make electrons heavier are left out.", "In reality an actinide's 5f bands are much changed by spin–orbit coupling and by correlation, which are left out, so these figures are only a rough guide wherever those bands reach the Fermi level.", "These are the figures of the magnetic order that is given, and can change much with that order.", "The remaining notes are on the crystal's structure and ground state.", "A partly filled 5f shell has several states in r²SCAN, and a calculation can end in one that is up to 0.1 eV per atom above the lowest, with another gap and another ranking of the magnetic orders. In our tests, r²SCAN's volumes for metals with moments on plutonium ran from 6% too small to 10% too large.", "The ground state's moments on plutonium are the spins alone, without the orbital moments that spin–orbit coupling brings. The real moments on plutonium, and their order, may be quite different, and in many such metals they vanish.", "DFT can miss strong correlation in the 5f bands of plutonium, so the real states at the Fermi level may be quite different.", "r²SCAN can give a metal moments that are too large, or that the real one lacks, and can choose the wrong order."], "values": {"plasma_frequency_eV": 1.71, "rms_fermi_velocity_1e5_m_per_s": 1.77, "resistivity_times_mean_free_path_1e-16_ohm_m2": 36.5, "lowest_plasma_frequency_eV": 1.25, "highest_plasma_frequency_eV": 1.91, "resistivity_times_mean_free_path_along_best_axis_1e-16_ohm_m2": 23.2, "resistivity_times_mean_free_path_along_worst_axis_1e-16_ohm_m2": 90.9}, "structure": {"cell": {"a": 7.376, "b": 9.43, "c": 3.539}, "sites": [["Pu", "4i", 0, 0.1994, 0], ["Ru", "4g", 0.3161, 0, 0], ["B", "4h", 0.1248, 0, 0.5], ["B", "4j", 0, 0.4084, 0.5], ["B", "8q", 0.2211, 0.3423, 0.5]], "relaxed_in": "r²SCAN", "starting_structure": "a calculated one from the Materials Project"}, "ground_state": {"method": "r²SCAN", "program": "dft", "energy_above_hull_meV_per_atom": 0, "magnetic_order": "antiferromagnetic"}, "notes_on_the_results": {"notes": ["The plasma frequency is 1.91 eV along c, 1.89 along a and 1.25 along b, with a root mean square of 1.71. On their own k-mesh, these sums have 0.37 states per eV and atom at the Fermi level.", "The resistivity times λ is 23.2 × 10⁻¹⁶ Ω m² along c, 35.6 along a and 90.9 along b, with a harmonic mean of 36.5."]}, "run_times": {"this_property": ["r²SCAN single point with band energies, 29 runs (24 atoms, 392 k-points, spin-polarised): from 41 s (bands at 60 k-points) to 2.0 min (bands at 498 k-points) on 16 vCPUs (AMD EPYC), summing to 43 min.", "BoltzTraP2, band interpolation and Boltzmann transport, 5 runs (24 atoms, 14 bands): from 4 s (60 irreducible k-points) to 61 s (2,555 irreducible k-points) on 4 vCPUs (AMD EPYC), summing to 87 s.", "BoltzTraP2, band interpolation and Boltzmann transport (24 atoms, 14 bands, 7,128 irreducible k-points): 3.2 min on 32 vCPUs (AMD EPYC).", "Together these used 13 vCPU-hours."]}}